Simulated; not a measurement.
{"formula": "K3Na(SeO4)2", "space_group": "P-3m1", "property": "Seebeck coefficient against doping and temperature", "of": {"carriers": "holes"}, "method": {"name": "Boltzmann equation at a constant relaxation time, on HSE06's bands with spin–orbit coupling, as our own script fitted them to its levels and r²SCAN's", "program": "The DFT code and BoltzTraP2 26.3.1", "known_error": "In our only tests with gaps over 1 eV in r²SCAN, on three oxides and TiCoSb, whose gaps reach 2.2 eV, it fell short of all 14 measured coefficients, typically by a third."}, "notes": ["BoltzTraP2 interpolated the bands from 49 k-points that symmetry leaves distinct, and misses further points near the edges by about 2 meV.", "Each mass is that of one parabolic band with as many holes and the same conductivity or Seebeck coefficient.", "The values without an axis are for grains of all orientations side by side.", "While one sign of carrier conducts, the coefficient depends on how the relaxation time changes with energy, and not on its length. The second set of values has scattering in proportion to the density of states, which in doped crystals missed measurements by more, nearly always falling short, and sometimes had the wrong sign.", "Doping only moves the Fermi level in the static crystal's bands, which is crude at 10²¹ per cm³. Phonon drag and polarons are left out, and whether the crystal can be so doped or so heated isn't calculated.", "The remaining notes are on the crystal's structure and ground state.", "A measured crystal that otherwise matches it is reported with a distortion to a lower symmetry, which the calculated one lacks.", "The gap in r²SCAN is typically 20 to 30% too narrow, by our tests."], "caution": "Some of these results are doubtful; see the notes after them.", "values": {"net_doping_per_cm3": [1e+18, 1e+19, 1e+20, 1e+21], "seebeck_coefficient_microvolt_per_K": {"300 K": [817, 619, 420, 222], "600 K": [874, 675, 477, 279], "900 K": [902, 703, 505, 306]}, "seebeck_coefficient_with_scattering_by_density_of_states_microvolt_per_K": {"300 K": [802, 604, 406, 210], "600 K": [863, 664, 466, 268], "900 K": [896, 698, 499, 301]}, "seebeck_coefficient_by_axis_microvolt_per_K": {"a": {"300 K": [818, 620, 422, 224], "600 K": [879, 680, 482, 284], "900 K": [908, 709, 511, 312]}, "c": {"300 K": [814, 615, 417, 218], "600 K": [860, 662, 463, 264], "900 K": [884, 685, 487, 287]}}, "conductivity_over_relaxation_time_1e18_per_ohm_m_s": {"300 K": [0.0036, 0.036, 0.36, 3.4], "600 K": [0.0026, 0.026, 0.26, 2.5], "900 K": [0.002, 0.02, 0.2, 1.9]}, "conductivity_over_relaxation_time_by_axis_1e18_per_ohm_m_s": {"a": {"300 K": [0.0038, 0.038, 0.38, 3.6], "600 K": [0.0028, 0.028, 0.28, 2.7], "900 K": [0.0022, 0.022, 0.22, 2.2]}, "c": {"300 K": [0.0032, 0.032, 0.32, 3.0], "600 K": [0.0021, 0.021, 0.21, 2.0], "900 K": [0.0015, 0.015, 0.15, 1.5]}}, "fermi_level_below_the_valence_band_top_eV": {"300 K": [-0.2, -0.14, -0.08, -0.02], "600 K": [-0.44, -0.32, -0.2, -0.08], "900 K": [-0.7, -0.52, -0.34, -0.16]}, "conductivity_mass_in_electron_masses": {"300 K": [7.8, 7.8, 7.9, 8.3], "600 K": [11, 11, 11, 11], "900 K": [14, 14, 14, 14]}, "seebeck_mass_in_electron_masses": {"300 K": [12, 12, 12, 12], "600 K": [9.5, 9.5, 9.5, 9.2], "900 K": [7.9, 7.9, 7.8, 7.7]}, "highest_power_factor_over_relaxation_time_1e10_W_per_m_K2_s": {"300 K": 17, "600 K": 19, "900 K": 18}, "doping_at_that_power_factor_per_cm3": {"300 K": 1e+21, "600 K": 1e+21, "900 K": 1e+21}, "seebeck_coefficient_at_that_power_factor_microvolt_per_K": {"300 K": 222, "600 K": 279, "900 K": 306}, "gap_of_these_bands_eV": 5.96}, "structure": {"cell": {"a": 5.84, "c": 7.478}, "sites": [["K", "1a", 0, 0, 0], ["K", "2d", "1/3", "2/3", 0.3373], ["Na", "1b", 0, 0, 0.5], ["Se", "2d", "1/3", "2/3", 0.778], ["O", "2d", "1/3", "2/3", 0.9956], ["O", "6i", 0.181, 0.819, 0.698]], "relaxed_in": "r²SCAN", "starting_structure": "a calculated one from the Materials Project"}, "ground_state": {"method": "r²SCAN", "program": "dft", "energy_above_hull_meV_per_atom": 0, "magnetic_order": "none"}, "notes_on_the_results": {"notes": ["The holes are so heavy that they may hop rather than move in bands, which the calculation assumes.", "The bands are r²SCAN's, corrected by a fit to HSE06's own levels at 36 k-points. Near the edges the fit misses a point that is left out of it by about 1 meV, on average.", "The bands have a gap of 5.96 eV, against a gap of 4.70 eV in r²SCAN with spin–orbit coupling.", "Within 0.3 eV of their top, the valence bands have maxima at Γ (one valley), at A (one valley, shared by 2 bands, 0.02 eV lower), at A (one valley, 0.11 eV lower), at Γ (one valley, shared by 2 bands, 0.13 eV lower) and further off at other points. Valleys with a barrier of under 15 meV between them count as one.", "The highest power factor is sought among the dopings of 10¹⁷ to 10²¹ per cm³ that give the coefficient the carriers' own sign, and leave the Fermi level within 0.5 eV of the gap. At 300, 600 and 900 K it is still rising at one of those limits."]}, "run_times": {"this_property": ["r²SCAN+SOC single point with band energies, 5 runs (14 atoms, 48 k-points): from 7 s (bands at 6 k-points) to 15 s (bands at 43 k-points) on 16 vCPUs (AMD EPYC), summing to 46 s.", "Gaussian-process model of a hybrid's correction to the bands, 3 runs: 1 s each on 4 vCPUs (AMD EPYC), summing to 3 s.", "HSE06+SOC single point with band energies, 2 runs (14 atoms, 18 k-points, light settings): 72 s (bands at 12 k-points) and 2.8 min (bands at 18 k-points) on 16 vCPUs (AMD EPYC).", "BoltzTraP2, band interpolation and Boltzmann transport (14 atoms, 11 bands, 49 irreducible k-points): 6 s on 4 vCPUs (AMD EPYC).", "BoltzTraP2, band interpolation and search for valleys (14 atoms, 11 bands, 49 irreducible k-points): 3 s on 4 vCPUs (AMD EPYC).", "Together these used 77 vCPU-minutes."]}}